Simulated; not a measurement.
{"formula": "FeNi", "space_group": "P-3m1", "property": "relaxed structure and formation energy", "method": {"name": "r²SCAN", "program": "dft", "known_error": "On magnetic metals in our tests, it missed measured formation enthalpies by 0.08 eV per atom and volumes by 2% on average. Its competing phases and elements may have used any of our builds. Put on one zero, their energies agreed within 0.13 meV per atom in nine of ten, but about one magnetic run in fifty ended in another state."}, "notes": ["A learned potential took the relaxation's first steps, and DFT finished it. No distortion of lower symmetry was looked for, except any that an order of spins or orbitals brings, so the crystal may be unstable against one.", "The hull is built from a list of measured and predicted phases of these elements, in the same method. Most of those were relaxed by a learned potential and then loosely by DFT, which in a few left the potential's cell as it was.", "In our tests the cohesive energies of 22 transition metals missed by 0.4 eV per atom on average, and a compound carries its elements' errors in proportion.", "The states at the Fermi level are averaged over about 0.1 eV.", "The formation energy is relative to ferromagnetic bcc Fe and ferromagnetic fcc Ni.", "r²SCAN puts the magnetic metals Cr, Fe and Co too low in energy beside many of their compounds, so one that has been made can seem unstable, most of all where that element is among its competing phases. In our tests, the formation energies of CoSb, Co₂P, Zr₂Co, HfCo₂, FeGe, FeSi and Cr₃Si lay about 0.1 to 0.2 eV per atom above measured ones, but those of Pt's alloys with Cr or Fe (CrPt₃, FePt, FePt₃ and Fe₃Pt) lay about as far below.", "r²SCAN can give a metal moments that are too large, or that the real one lacks, and can choose the wrong order."], "structure": {"cell": {"a": 2.499, "c": 8.286}, "sites": [["Fe", "2d", "1/3", "2/3", 0.1315], ["Ni", "2d", "1/3", "2/3", 0.6227]], "relaxed_in": "r²SCAN", "before_relaxation": {"source": "a calculated one from the Alexandria database", "space_group": "P-3m1", "cell": {"a": 2.517, "c": 8.317}, "sites": [["Fe", "2d", "1/3", "2/3", 0.1313], ["Ni", "2d", "1/3", "2/3", 0.624]]}}, "values": {"formation_energy_eV_per_atom": 0.022, "energy_above_hull_meV_per_atom": 127, "cohesive_energy_eV_per_atom": 4.64, "band_gap_eV": 0.0, "states_at_fermi_level_per_eV_per_atom": 0.82, "unenhanced_sommerfeld_coefficient_mJ_per_K2_per_mol_of_atoms": 1.92, "density_g_per_cm3": 8.49, "volume_Å3_per_atom": 11.2, "magnetic_order": "ferromagnetic", "kind_of_order_is_decided_in_this_method": true, "net_moment_μB_per_formula_unit": 3.44, "dimensions_of_bonding": 3, "is_polar": false, "nearest_neighbours_Å": {"Ni–Ni": 2.49, "Fe–Ni": 2.5}, "neighbours": {"Fe": "3 Ni at 2.50 Å and 9 Fe (6 at 2.50 and 3 at 2.61 Å) [anticuboctahedron]", "Ni": "9 Ni (3 at 2.49 and 6 at 2.50 Å) and 3 Fe at 2.50 Å [anticuboctahedron]"}, "lowest_mixture_of_other_formulas": [{"formula": "FeNi3", "space_group": "Pm-3m", "share_of_atoms": 0.609, "formation_energy_eV_per_atom": -0.13, "structure_is_from": "the Materials Project"}, {"formula": "Fe8Ni", "space_group": "I4/mmm", "share_of_atoms": 0.391, "formation_energy_eV_per_atom": -0.044, "structure_is_from": "Alexandria"}], "energy_above_that_mixture_meV_per_atom": 119}, "measured": ["Measured on FeNi (tetrataenite, P4/mmm): density 8.275 g/cm³ (calculated from cell).", "Measured on Fe0.5Ni0.5 (alloy, Fm-3m): saturation moment per atom 1.69 μB (experimental value quoted from Swartzendruber et al.).", "Measured on FeNi (alloy, Fm-3m): saturation moment per atom 1.64 μB (magnetic induction).", "Measured on FeNi (P4/mmm): volume 11.49 Å³/atom (diffraction)."], "notes_on_the_results": {"notes": ["The crystal lies 127 meV per atom above another structure of this formula, a measured one (COD 9010017) in space group P4/mmm. That structure has a formation energy of −0.105 eV per atom and 11.2 Å³ per atom, and is listed with 2 atoms in its primitive cell. On its own mesh of k-points, that structure's gap is zero in r²SCAN."]}, "run_times": {"relaxation_and_ground_state": ["The learned potential PET-OMat, first guess at the structure, which DFT may not use (4 atoms): 9 s on 4 vCPUs (Intel Xeon).", "r²SCAN single point, 12 runs: from 5 s (4 atoms, 960 k-points, light settings) to 34 s (8 atoms, 1,089 k-points, spin-polarised) on 4 vCPUs (Intel Xeon), summing to 2.5 min.", "r²SCAN single point, 8 runs (spin-polarised, light settings): from 8 s (8 atoms, 576 k-points) to 25 s (8 atoms, 480 k-points) on 16 vCPUs, summing to 1.9 min.", "r²SCAN relaxation (4 atoms, 900 k-points, spin-polarised, 6 steps): 30 s on 4 vCPUs (Intel Xeon).", "r²SCAN relaxation, 4 runs (spin-polarised): from 7 s (8 atoms, 450 k-points, 5 steps) to 56 s (8 atoms, 448 k-points, 10 steps) on 16 vCPUs (Intel Xeon), summing to 1.9 min.", "r²SCAN single point with band energies (4 atoms, 5,408 k-points, bands at 528 k-points, spin-polarised): 26 s on 16 vCPUs (Intel Xeon).", "Together these used 80 vCPU-minutes."]}}